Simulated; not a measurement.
{"material": "amorphous ZrO₂", "defect": "Eu in place of Zr", "method": "These results are calculated by density functional theory, in the hybrid HSE06 unless a key names another functional. The film is modelled by 6 periodic cells, with no surface, which were chosen from 12 for a low energy and a wide gap. First the learned potential PET-MAD-S 1.6 quenched them from the melt at about 70 K/ps, with springs to keep hot anions from pairing. r²SCAN then aged each by keeping whichever of over 100 local disturbances lowered it, and r²SCAN+rVV10 relaxed it to zero stress. Plain r²SCAN then relaxed its atoms once more. Each site is a random Zr atom of a cell. The film only relaxes about the defect, and isn't melted or annealed with it, so an impurity that was there during growth may be bonded otherwise. Our plane-wave PAW DFT code relaxed each charge at fixed volume and spin, first in r²SCAN (500 eV) from distorted starts and from the neighbouring charges' structures, and then in HSE06 (450 eV) from the best of those, at Γ. Spin–orbit coupling and zero-point motion are left out. Charged cells have Kumagai and Oba's correction, and vertical levels that of Gake et al., both in our own code, with the film's dielectric constants from perturbation theory in r²SCAN, at Γ in one to three of its cells.", "known_error": "In our tests, mostly on vacancies, H and main-group guests in oxides and nitrides, a site's thermodynamic level in HSE06 moved by 0.05 eV in VASP at the same structures (root mean square), by 0.2 in a cell four times as large, and by 0.2 with 60% more starts, which moved a mean of six sites by 0.1. Most hardly moved, and a few by 1 eV or more. Those starts moved HSE06's vertical levels by 0.4 eV, and formation energies in both HSE06 and r²SCAN by 0.2, apart from two sites in Si₃N₄. Where we compared them, HSE06's gaps of such cells lay from about 1.5 eV under measured ones (SiO₂ and AlN) to about 1 over (Nb₂O₅), so whether a level near an edge is in a real film's gap isn't settled.", "check_against_measurements": "In HSE06, eleven vertical levels in amorphous oxides were 0.9 eV from measured absorption, photoemission and detrapping energies (root mean square), which misses our bar of 0.6, though an absorption also has the attraction that these leave out. The error in a change was 1.2 eV, against 2.1 for predicting none. HSE06's thermodynamic levels in two silicate glasses failed against redox potentials in melts: under 80% of pairs were in order, and changes were worse than predicting none. A melt compensates each charge and these cells don't, and the errors follow the defect's charge, by about 1 eV for each unit.", "warnings": ["Where a relaxed state has an unpaired hole on the film's anions, its spin was only tried parallel to the 4f shell's."], "definitions": "A level is the Fermi level at which two relaxed charges are equal in energy, whatever barrier lies between them. A vertical level keeps the atoms of its first charge, and has no attraction between electron and hole. Each method's edges are its own highest filled and lowest empty levels of the same cell with nothing added. They can be tail states, and they and the film's own traps can lie on the miscoordinated atoms that a fast quench leaves. U is the level at which a charge gains an electron less that at which it loses one. It is given only at sites where every carrier is on or beside the defect, and the spin on the Eu changes in both steps with no bond between anions made or broken, so its mean needn't be the difference of the mean levels. A carrier counts as spread if under about half of it lies in a sphere of 15 atoms' volume. So small a cell can't hold a shallow, hydrogen-like state. A state with no unpaired electron is spin-restricted. Each method has its own state of each charge, which is the lowest that it found, except that one with a spread carrier has to be 0.7 eV lower to count, and one with a carrier trapped elsewhere 0.5 eV. Charges that weren't tried can be lower, as the film itself can trap further carriers. A bond is any contact within 0.45 Å of the covalent radii's sum that no third atom bridges at over 80°. Formation energies have the Fermi level at the method's own valence edge, and exchange atoms with distorted bcc Eu and ω-Zr. They leave out what the glass itself gained, where undoing the defect shows a gain. If the Eu held all the change, its formal valence would be the charge plus 4.", "charges_tried": ["0", "−1", "−2"], "sites": 6, "levels": [{"charges": "0/−1", "above_valence_edge_in_hse06_ev": {"mean": 1.02, "standard_deviation": 0.11, "sites": 6}, "below_conduction_edge_in_hse06_ev": {"mean": 4.19, "standard_deviation": 0.17, "sites": 6}, "above_valence_edge_by_site_in_hse06_ev": [1.01, 1.05, 1.13, 0.97, 0.85, 1.14], "above_valence_edge_where_all_carriers_are_on_or_beside_the_defect_in_hse06_ev": {"mean": 1.01, "standard_deviation": 0.12, "sites": 4}, "above_valence_edge_in_r2scan_ev": {"mean": 0.33, "standard_deviation": 0.1, "sites": 6}, "notes_on_hse06": ["At 4 of the 6 sites the spin changes on the atoms beside the Eu, and hardly on the Eu itself.", "At 2 of the 6 sites a carrier lies mainly on the film's atoms beyond the defect's first neighbours at charge 0, in a trap that the film has anyway or that the defect made."]}, {"charges": "−1/−2", "above_valence_edge_in_hse06_ev": {"mean": 4.13, "standard_deviation": 0.41, "sites": 6}, "below_conduction_edge_in_hse06_ev": {"mean": 1.08, "standard_deviation": 0.38, "sites": 6}, "above_valence_edge_by_site_in_hse06_ev": [4.58, 4.61, 3.95, 4.02, 3.54, 4.06], "above_valence_edge_in_r2scan_ev": {"mean": 2.97, "standard_deviation": 0.29, "sites": 6}}], "vertical_levels": [{"from_charge": "0", "to_charge": "−1", "above_valence_edge_in_hse06_ev": {"mean": 2.69, "standard_deviation": 0.34, "sites": 4}, "below_conduction_edge_in_hse06_ev": {"mean": 2.57, "standard_deviation": 0.39, "sites": 4}, "above_valence_edge_by_site_in_hse06_ev": [2.92, 2.53, 3.02, null, 2.3, null], "notes_on_hse06": ["At 2 of the 6 sites there is no value, as a carrier lay away from the defect, the orbital nearest the gap wasn't the defect's, the changed state wasn't found on it, or a calculation failed. The mean leaves such sites out."]}, {"from_charge": "−1", "to_charge": "0", "above_valence_edge_in_hse06_ev": {"mean": 0.01, "sites": 1}, "below_conduction_edge_in_hse06_ev": {"mean": 5.34, "sites": 1}, "above_valence_edge_by_site_in_hse06_ev": [null, 0.01, null, null, null, null], "notes_on_hse06": ["At 5 of the 6 sites there is no value, as a carrier lay away from the defect, the orbital nearest the gap wasn't the defect's, the changed state wasn't found on it, or a calculation failed. The mean leaves such sites out."]}, {"from_charge": "−1", "to_charge": "−2", "above_valence_edge_in_hse06_ev": {"mean": 5.05, "standard_deviation": 0.29, "sites": 6}, "below_conduction_edge_in_hse06_ev": {"mean": 0.16, "standard_deviation": 0.24, "sites": 6}, "above_valence_edge_by_site_in_hse06_ev": [5.33, 5.45, 4.87, 4.93, 4.71, 5.02], "notes_on_hse06": ["At 2 of the 6 sites it lies within the conduction band."]}, {"from_charge": "−2", "to_charge": "−1", "above_valence_edge_in_hse06_ev": {"mean": 3.11, "standard_deviation": 0.52, "sites": 6}, "below_conduction_edge_in_hse06_ev": {"mean": 2.1, "standard_deviation": 0.5, "sites": 6}, "above_valence_edge_by_site_in_hse06_ev": [3.68, 3.67, 2.96, 3.04, 2.29, 3.02]}], "states_in_hse06": [{"charge": "0", "sites_by_where_its_carriers_lie": {"on or beside the defect": 4, "some trapped elsewhere in the film": 2}, "sites_where_it_is_the_lowest_of_the_charges_tried_somewhere_in_the_gap": 6, "sites_by_unpaired_electrons": {"7": 6}, "sites_by_element_with_most_spin": {"Eu": 6}, "the_guests_spin_and_bonds_are_of": "the 4 of these sites with no carrier elsewhere", "spin_on_the_added_Eu_where_the_state_has_unpaired_electrons": {"mean": 6.0, "standard_deviation": 0.01, "sites": 4}, "bonds_of_the_added_Eu": {"O": {"mean_number": 7.2, "mean_length_angstrom": 2.36}}, "formation_energy_in_r2scan_ev": {"mean": 4.21, "standard_deviation": 0.42, "sites": 6}}, {"charge": "−1", "sites_by_where_its_carriers_lie": {"on or beside the defect": 6}, "sites_where_it_is_the_lowest_of_the_charges_tried_somewhere_in_the_gap": 6, "sites_by_unpaired_electrons": {"6": 6}, "sites_by_element_with_most_spin": {"Eu": 6}, "spin_on_the_added_Eu_where_the_state_has_unpaired_electrons": {"mean": 6.0, "standard_deviation": 0.01, "sites": 6}, "bonds_of_the_added_Eu": {"O": {"mean_number": 6.8, "mean_length_angstrom": 2.33}}, "formation_energy_in_r2scan_ev": {"mean": 4.53, "standard_deviation": 0.45, "sites": 6}}, {"charge": "−2", "sites_by_where_its_carriers_lie": {"on or beside the defect": 6}, "sites_where_it_is_the_lowest_of_the_charges_tried_somewhere_in_the_gap": 6, "sites_by_unpaired_electrons": {"7": 6}, "sites_by_element_with_most_spin": {"Eu": 6}, "spin_on_the_added_Eu_where_the_state_has_unpaired_electrons": {"mean": 6.83, "standard_deviation": 0.05, "sites": 6}, "bonds_of_the_added_Eu": {"O": {"mean_number": 7.0, "mean_length_angstrom": 2.45}}, "formation_energy_in_r2scan_ev": {"mean": 7.5, "standard_deviation": 0.74, "sites": 6}}], "film": {"cells": 6, "atoms_in_a_cell": {"O": 72, "Zr": 36}, "atoms_of_all_its_cells_by_number_of_bonds_in_r2scan": {"O": {"2": 12, "3": 262, "4": 156, "5": 2}, "Zr": {"5": 6, "6": 79, "7": 109, "8": 21, "9": 1}}, "density_in_r2scan_rvv10_g_per_cm3": 5.51, "static_dielectric_constant_in_r2scan": 21.55, "electronic_dielectric_constant_in_r2scan": 4.72, "gap_in_hse06_ev": 5.21, "gap_in_r2scan_ev": 4.05, "cells_found_to_trap_one_hole_stably_with_nothing_added_in_hse06": "6 of 6", "level_of_that_hole_above_valence_edge_in_hse06_ev": {"mean": 0.97, "standard_deviation": 0.06, "sites": 6}, "cells_found_to_trap_one_electron_stably_with_nothing_added_in_hse06": "6 of 6", "level_of_that_electron_above_valence_edge_in_hse06_ev": {"mean": 4.61, "standard_deviation": 0.12, "sites": 6}}, "run_times": ["a batch of r²SCAN relaxations in our DFT code, 65 runs (108 atoms): 10 to 680 s each on 16 vCPUs (AMD EPYC).", "a batch of HSE06 relaxations in our DFT code, 32 runs (108 atoms): 35 to 1,049 s each on 16 vCPUs (AMD EPYC).", "a batch of HSE06 single points in our DFT code, 6 runs (108 atoms): 191 to 447 s each on 16 vCPUs (AMD EPYC)."]}